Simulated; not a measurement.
{"formula": "C13H10N2O3", "space_group": "P-1", "property": "refractive index and optical absorption", "method": {"name": "r²SCAN+rVV10 by independent particles, moved to HSE06's gap, without excitons, local fields, phonons or spin–orbit coupling", "program": "dft", "known_error": "In our tests on three crystals of molecules or rare-gas atoms the refractive index was 6 to 9% too high, partly because their relaxed cells are denser than the measured ones."}, "notes": ["Local fields, which are strong in a molecule or a molecular ion, would lower the index most along its bonds, and can halve the birefringence, though they hardly changed a carbonate's.", "The onsets rest on HSE06's gap, which is too narrow in such crystals, and leave out excitons, which lower a real edge and so take back much of that error, or reverse it. In our two tests, that gap lay 0.3 and 0.4 eV above the measured edge of absorption.", "Coordinates of k are in the reciprocal axes of the conventional cell."], "caution": "The crystal's structure or ground state is in some doubt; see the notes after the results.", "values": {"refractive_index_at_long_wavelengths": 1.87, "electronic_permittivity": 3.49, "refractive_index_at_589_nm": 1.99, "refractive_index_at_589_nm_by_polarisation": {"at 45° from b": 1.63, "at 47° from a": 1.96, "at 44° from c": 2.32}, "birefringence_at_long_wavelengths": 0.463, "birefringence_at_589_nm": 0.685, "abbe_number": null, "onset_of_direct_absorption_at_1_per_μm_eV": 2.84, "onset_above_band_gap_eV": 0.18, "onset_of_direct_absorption_at_10_per_μm_eV": 3.19, "direct_absorption_at_589_nm_per_μm": 0, "efficiency_of_an_ideal_solar_cell_0.5_μm_thick_by_direct_absorption_percent": 7.4}, "structure": {"cell": {"a": 5.132, "b": 9.298, "c": 11.124, "alpha": 92.47, "beta": 92.69, "gamma": 94.84}, "sites": [["C", "2i", 0.0077, 0.2569, 0.0685], ["C", "2i", 0.0259, 0.0992, 0.6869], ["C", "2i", 0.0231, 0.2127, 0.9492], ["C", "2i", 0.1959, 0.6507, 0.9268], ["C", "2i", 0.1895, 0.1171, 0.8981], ["C", "2i", 0.1977, 0.0649, 0.7819], ["C", "2i", 0.2268, 0.4475, 0.6222], ["C", "2i", 0.2907, 0.6431, 0.043], ["C", "2i", 0.3754, 0.4568, 0.3135], ["C", "2i", 0.3985, 0.962, 0.7546], ["C", "2i", 0.4531, 0.4134, 0.6777], ["C", "2i", 0.4341, 0.2016, 0.3949], ["C", "2i", 0.4916, 0.6468, 0.6348], ["H", "2i", 0.0444, 0.387, 0.5942], ["H", "2i", 0.1325, 0.2218, 0.1404], ["H", "2i", 0.1778, 0.4428, 0.2752], ["H", "2i", 0.2675, 0.5974, 0.8483], ["H", "2i", 0.2441, 0.9216, 0.5795], ["H", "2i", 0.2408, 0.1686, 0.353], ["H", "2i", 0.3306, 0.0784, 0.9623], ["H", "2i", 0.4439, 0.5864, 0.0841], ["H", "2i", 0.422, 0.195, 0.4923], ["H", "2i", 0.4961, 0.3085, 0.7071], ["O", "2i", 0.1616, 0.7245, 0.1196], ["O", "2i", 0.247, 0.5896, 0.5954], ["O", "2i", 0.433, 0.0632, 0.1686], ["N", "2i", 0.103, 0.8795, 0.398], ["N", "2i", 0.3819, 0.8994, 0.6428]], "relaxed_in": "r²SCAN+rVV10", "starting_structure": "a measured one from the Crystallography Open Database"}, "ground_state": {"method": "r²SCAN+rVV10", "program": "dft", "energy_above_hull_meV_per_atom": 308, "magnetic_order": "none"}, "notes_on_the_results": {"notes": ["Every transition is moved up by 0.73 eV, which makes the least direct gap 2.67 eV, as in HSE06. That is also its band gap, to within 0.02 eV.", "The transition across r²SCAN+rVV10's least direct gap, at the zone-boundary point k = (−0.5, 0.5, 0.5), is weak: its Kane energy 2|p|²/m is 0.10 eV, as a mean over polarisations. The first transition at that point whose mean Kane energy is 1 eV or more lies 0.57 eV higher.", "Some polarisation reaches 1 per μm at 2.67 eV, and at 3.22 eV all of them do, a spread of 0.55 eV. The first polarisation lies at 37° from a and the last at 40° from b, 86° apart.", "Up to 10 eV, the mean ε₂, smoothed by 0.1 eV, has 5 peaks, of which the lowest in energy and the most prominent are 6.0 at 3.4 eV, 2.3 at 5.6 eV, 4.0 at 7.0 eV and 1.9 at 8.8 eV.", "The mean index rises by 0.1519 from 656 to 486 nm, for an Abbe number of 6.5, which doesn't count, since the crystal absorbs at or near those wavelengths.", "Sunlight (AM1.5G) offers 4.4 mA/cm² above the band gap of 2.66 eV, of which a film 500 nm thick on a mirror, with no reflection at its front, absorbs 3.4. With only the radiative loss of a perfect absorber with that gap, a film's efficiency would be 7.4%.", "The remaining notes are on the crystal's structure and ground state.", "Its volume ends 8% smaller than in the measured structure from which it began. The calculation leaves out thermal and zero-point expansion.", "In our tests on crystals of molecules, so narrow a gap in r²SCAN+rVV10 was typically 25 to 40% narrower than HSE06's, which may itself be too narrow."]}, "run_times": {"this_property": ["HSE06 single point with band energies (56 atoms, 20 k-points, bands at 6 k-points): 38 s on 32 vCPUs (Intel Xeon).", "r²SCAN+rVV10 single point with independent-particle optics (56 atoms, 36 k-points, 18-point k-mesh for the optics, 221 bands, k·p interpolation between the k-points): 42 s on 16 vCPUs (Intel Xeon).", "r²SCAN+rVV10 single point with independent-particle optics (56 atoms, 36 k-points, 1 k-point for the optics, 72 empty bands): 25 s on 16 vCPUs (AMD EPYC).", "Together these used 38 vCPU-minutes."]}}